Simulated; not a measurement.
{"material": "amorphous W₆₀Si₄₀", "nominal_atomic_percent": {"Si": 40.0, "W": 60.0}, "how_its_cells_were_made": "The learned potential PET-MAD-S 1.6 cooled 6 melts of about 100 atoms (starting temperature 2700 to 3200 K) at 30 to 35 K/ps, with its pressure corrected to DFT's, to 45% of their starting temperature, and then to 300 K in a few ps. VASP, in r²SCAN at one k-point, without spin, then relaxed each glass's atoms and volume at 0 K. So fast a quench leaves more disorder than a real glass has, and the composition may really crystallise or unmix.", "cells": 5, "density": {"method": "The volume that VASP's r²SCAN gave after the learned potential's quench.", "known_error": "Against 31 measured amorphous metals it was 3% high on average, and its root-mean-square error in a change was 9%.", "g_per_cm3": 13.6}, "resistivity": {"method": "Calculated by the Kubo–Greenwood formula, in r²SCAN without spin, by our plane-wave PAW DFT code, at 500 eV on a shifted 3×3×3 mesh. The formula's delta function is broadened to a half-width of 0.1 eV at 1/e of its height. The cells' conductivities are averaged over the axes and then over the cells. The structure is VASP's relaxed one, with no thermal motion, so the temperature enters only by the Fermi function. Spin–orbit coupling, localisation beyond the cell, and a real sample's impurities, voids and surfaces are left out.", "known_error": "It narrowly missed our bar on 93 measured amorphous metals with under 40% of Mn, Fe and Co. It was about 10% low on average, and the root-mean-square error of the logarithm was 26% (32% among films), against 53% for one constant. By a split made afterwards, the 71 that are based on transition metals give 21% against 28%, with 83% of clearly different pairs in the right order, where our bar is 85%. All ten that measure over 300 µΩ cm came out at 0.4 to 0.7 of that. Only one of the 93 held nitrogen, and none was a boride or phosphide of an early transition metal.", "numerical_tests": "In tests on other cells, a 4×4×4 mesh moved seven resistivities by −2 to +7%. In PBEsol, 200 atoms moved three glasses' by about 1%, and raised a better conductor's by 19%. Our own sum on VASP's matrix elements agreed within 3% in three cells, in r²SCAN and PBEsol.", "cautions": ["Some of these results are doubtful; see the notes after them."], "at_300_k_microohm_cm": 193.0, "its_standard_error_over_the_cells": 3.0, "by_cell_microohm_cm": {"1": 189.0, "2": 193.0, "3": 200.0, "4": 184.0, "5": 197.0}, "at_other_broadenings_microohm_cm": {"0.05 eV": 209.0, "0.2 eV": 179.0, "0.4 eV": 169.0}, "notes_on_the_results": {"cautions": ["In cells 1, 2, 3 and 5, the program found no broadening at which the conductivity is level at 300 K.", "Among the checked alloys that were calculated at 100 to 200 µΩ cm, one constant did as well as this method (22%), so a small difference from another such alloy may not be real."]}}, "thermal_conductivity": {"method": "The electrons' part is from the same Kubo–Greenwood sums, in r²SCAN without spin, by our plane-wave PAW DFT code. The vibrations' part is by the harmonic theory of Allen and Feldman, in r²SCAN without spin, by our plane-wave PAW DFT code. That relaxed the atoms of cells 1 and 2 again, and found the force constants by perturbation theory, at 500 eV and Γ with the levels smeared by 0.2 eV. They were interpolated to 4×4×4 wavevectors, and the theory's delta function was given a standard deviation of 0.54 to 0.55 meV. The structure is frozen at every temperature. Anharmonicity and the long free paths of sound waves are left out.", "known_error": "It failed our check on 17 totals from laboratories, with a root-mean-square error of the logarithm of 44%, against 42% for a guess from one resistivity for all. Without one paper's three Fe–Sn films, whose values are indirect, those are 27 and 39%. By a split made afterwards, the seven non-magnetic ones, all bulk glasses of Zr or Pd, give 9 and 15%, but are too few to judge by. The electrons' part has the resistivity's error. In five non-magnetic glasses the vibrations' part was 0.4 to 0.8 of what the measured total leaves after the Wiedemann–Franz law. Only room temperature was compared.", "total_at_300_k_w_per_m_k": 4.28, "electrons_part_at_300_k_w_per_m_k": 3.82, "their_lorenz_number_v2_per_k2": 2.45e-08, "vibrations_part_at_300_k_w_per_m_k": 0.46, "total_by_temperature_w_per_m_k": {"100 K": 1.65, "150 K": 2.33, "200 K": 2.99, "250 K": 3.63, "300 K": 4.28, "400 K": 5.6, "500 K": 6.94, "600 K": 8.31}}, "thermopower": {"method": "The same Kubo–Greenwood sums, in r²SCAN without spin, by our plane-wave PAW DFT code.", "known_error": "It isn't converged in the mesh or the broadening, and halving or doubling that flipped its sign in about a third of 270 alloys. In three papers' nine glasses, eight of them based on Ca or Ga, its sign was right, and its root-mean-square error was 4 µV/K, against 6 for guessing zero. It didn't follow their changes with composition.", "at_300_k_microvolt_per_k": -1.3, "its_standard_error_over_the_cells": 2.0, "at_other_broadenings_microvolt_per_k": {"0.05 eV": 3.5, "0.2 eV": -2.3}}, "density_of_states": {"method": "Our sums over the same levels, in r²SCAN without spin, by our plane-wave PAW DFT code, each broadened by exp(−x²/s²) with s = 0.15 eV, and counting both spins.", "known_error": "It wasn't checked against measurements. A measured Sommerfeld coefficient is larger than the bare one, by the electrons' coupling to vibrations and spins.", "at_the_fermi_level_per_ev_and_atom": 0.49, "bare_sommerfeld_coefficient_mj_per_k2_and_mole_of_atoms": 1.2, "by_depth_below_the_fermi_level_per_ev_and_atom": {"0.5 eV": 0.53, "1 eV": 0.56, "1.5 eV": 0.65, "2 eV": 0.74, "2.5 eV": 0.81, "3 eV": 0.83, "3.5 eV": 0.82, "4 eV": 0.73, "4.5 eV": 0.65, "5 eV": 0.56, "5.5 eV": 0.47, "6 eV": 0.4, "6.5 eV": 0.35, "7 eV": 0.32, "7.5 eV": 0.16, "8 eV": 0.1}}, "thermodynamics": {"method": "Our harmonic sums over the modes of cells 1 and 2, in r²SCAN without spin, by our plane-wave PAW DFT code, at constant volume and with no part for electrons or spins.", "known_error": "They weren't checked against measurements. They leave out anharmonicity, expansion, the glass transition and the configurational entropy.", "heat_capacity_j_per_g_k": {"100 K": 0.111, "150 K": 0.145, "200 K": 0.165, "250 K": 0.177, "300 K": 0.184, "400 K": 0.193, "500 K": 0.197, "600 K": 0.199}, "vibrational_entropy_at_300_k_j_per_k_and_mole_of_atoms": 30.3, "zero_point_energy_mev_per_atom": 39.7}, "notes_on_the_results": {"remarks": ["One melt gave no relaxation. The relaxation stalled."]}, "run_times": ["r²SCAN ground state and Kubo–Greenwood sums in our DFT code, 5 runs (100 atoms): 130 to 166 s each on 16 vCPUs (AMD EPYC).", "r²SCAN relaxation, perturbation theory and Allen–Feldman sums in our DFT code, 2 runs (100 atoms): 528 to 535 s each on 16 vCPUs (AMD EPYC)."]}